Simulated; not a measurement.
{"formula": "ZrTi2SnC", "space_group": "P4/mmm", "property": "Mössbauer parameters", "of": {"nucleus": "119Sn"}, "method": {"name": "r²SCAN", "program": "dft", "known_error": "In our tests its isomer shifts missed 27 measured ones by 0.12 mm/s on average, and its splittings were typically a quarter off, and too large for tin(II)."}, "notes": ["The parameters are for atoms at rest. Velocities are for the γ ray of 23.87 keV. The splitting has the sign of eQVzz, for the excited level's tabulated quadrupole moment Q of −132 mb (Stone, IAEA, INDC(NDS)-0833, 2021).", "The hyperfine field rests on the calculated magnetic order, leaves out its orbital and dipolar parts, and isn't given as a value. At Sb in Pd₂MnSb it was 15% too large (Phys. Rev. C 13, OSTI 7362589).", "The isomer shift is against CaSnO₃ or SnO₂, from the density at the nucleus by a straight line that is fitted to the measured shifts of 27 sites. How well it ranks similar crystals hasn't been tested.", "Spin–orbit coupling is left out, which can move the gradients at and beside Sn. In our tests it moved some heavy elements' by next to nothing, and Bi's in Bi₂Se₃ by over half.", "The gradients are those of the magnetic state, whose order, uneven filling of the orbitals or slight distortion can give a site a gradient or an asymmetry that the structure's symmetry forbids."], "caution": "The crystal's structure or ground state is in some doubt; see the notes after the results.", "values": {"sites": {"Sn": {"isomer_shift_mm_per_s": 1.56, "quadrupole_splitting_mm_per_s": -0.59, "Vzz_1e21_V_per_m2": 7.13, "asymmetry": 0.11, "Vzz_axis": "along c", "contact_hyperfine_field_T": null}}}, "structure": {"cell": {"a": 4.223, "c": 4.64}, "sites": [["Zr", "1a", 0, 0, 0], ["Ti", "2e", 0, 0.5, 0.5], ["Sn", "1c", 0.5, 0.5, 0], ["C", "1b", 0, 0, 0.5]], "relaxed_in": "r²SCAN", "starting_structure": "a calculated one from the Alexandria database"}, "ground_state": {"method": "r²SCAN", "program": "dft", "energy_above_hull_meV_per_atom": 97, "magnetic_order": "antiferromagnetic"}, "notes_on_the_results": {"notes": ["At Sn the calculation gives a contact hyperfine field of zero.", "By Löwdin's projections, Sn's valence shell holds 1.34 s and 3.24 p electrons, of which the p orbital along the axis of Vzz holds 1.08 electrons, and the two across it 1.08 each on average. These counts move charge from anions to cations, so they compare only between sites with like neighbours, and to about 0.03 electron. In our tests an imbalance of under 0.2 electron followed the gradient poorly. In a few test crystals an s electron was worth about +3.6 mm/s of shift, and a p electron −0.4.", "The remaining notes are on the crystal's structure and ground state.", "Only some starts reach its moments, and DFT often gives such a metal moments that the real one lacks, so this one's may not be real."]}, "run_times": {"this_property": ["r²SCAN single point with electric field gradients, 2 runs (10 atoms, spin-polarised): 49 s (1,120 k-points) and 1.7 min (2,340 k-points) on 16 vCPUs (AMD EPYC).", "r²SCAN single point (10 atoms, 504 k-points, spin-polarised): 46 s on 16 vCPUs (Intel Xeon).", "Together these used 52 vCPU-minutes."]}}